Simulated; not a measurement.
{"formula": "HoNi5Ge3", "space_group": "Pnma", "property": "plasma frequency and Fermi velocity", "method": {"name": "r²SCAN", "program": "Our DFT code and BoltzTraP2 26.3.1", "known_error": "In our tests on 28 metals, its plasma frequencies missed the measured ones by 13% in the median and were mostly too high, most of all in the magnets Fe and FeSn, at 1.7 and 2.6 times the measured."}, "notes": ["BoltzTraP2 interpolated the bands from 1360 irreducible k-points. The sums over the Fermi surface are at 300 K, without spin–orbit coupling. The plasma frequency is Drude's, unscreened. All electrons are taken to have one mean free path λ, which isn't calculated. Correlations that make electrons heavier are left out.", "The remaining notes are on the crystal's structure and ground state.", "Ho is calculated as trivalent, with its 4f electrons held in the core, so their moment and levels are left out. Its PAW file is pslibrary's, regenerated with an added f projector that was set by agreement with VASP."], "values": {"plasma_frequency_eV": 2.69, "rms_fermi_velocity_1e5_m_per_s": 2.98, "resistivity_times_mean_free_path_1e-16_ohm_m2": 21.5, "lowest_plasma_frequency_eV": 1.92, "highest_plasma_frequency_eV": 3.63, "resistivity_times_mean_free_path_along_best_axis_1e-16_ohm_m2": 12.3, "resistivity_times_mean_free_path_along_worst_axis_1e-16_ohm_m2": 37.8}, "structure": {"cell": {"a": 18.894, "b": 3.82, "c": 6.775}, "sites": [["Ho", "4c", 0.1452, 0.25, 0.1213], ["Ni", "4c", 0.0132, 0.25, 0.3827], ["Ni", "4c", 0.1123, 0.25, 0.6431], ["Ni", "4c", 0.2923, 0.25, 0.9271], ["Ni", "4c", 0.3001, 0.25, 0.3125], ["Ni", "4c", 0.4956, 0.25, 0.6338], ["Ge", "4c", 0.2367, 0.25, 0.6186], ["Ge", "4c", 0.4136, 0.25, 0.9083], ["Ge", "4c", 0.4245, 0.25, 0.3519]], "relaxed_in": "r²SCAN", "starting_structure": "a calculated one from the Materials Project"}, "ground_state": {"method": "r²SCAN", "program": "our DFT code", "energy_above_hull_meV_per_atom": 0, "magnetic_order_without_4f_moments": "none"}, "notes_on_the_results": {"notes": ["The plasma frequency is 3.63 eV along b, 2.21 along a and 1.92 along c, with a root mean square of 2.69. On their own k-mesh, these sums have 0.43 states per eV and atom at the Fermi level.", "The resistivity times λ is 12.3 × 10⁻¹⁶ Ω m² along b, 30.9 along a and 37.8 along c, with a harmonic mean of 21.5."]}, "run_times": {"this_property": ["Our DFT code, r²SCAN single point with band energies, 13 runs (36 atoms, 100 k-points): from 23 s (bands at 42 k-points) to 4.2 min (bands at 340 k-points) on 16 vCPUs, summing to 35 min.", "BoltzTraP2, band interpolation and Boltzmann transport, 5 runs (36 atoms, 20 bands): from 3 s (42 irreducible k-points) to 13 s (1,360 irreducible k-points) on 4 vCPUs, summing to 26 s.", "Together these used 9.2 vCPU-hours."]}}